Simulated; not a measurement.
{"formula": "Ti4O3F9", "space_group": "C2", "property": "electric field gradients and quadrupole couplings", "method": {"name": "r²SCAN+U (U = 1.4 eV on Ti)", "program": "dft", "known_error": "In our tests on 74 crystals, none a known magnet or with a U, 83 quadrupole couplings lay typically 10% from the measured ones, but small ones can be far off, and in four salts with nearly degenerate d orbitals Fe's Mössbauer splittings were mostly 1.6 to 3 times too large."}, "notes": ["The gradients are for atoms at rest. Vzz is the tensor's principal value of largest size. A coupling is the size of eQVzz/h, for the isotope's tabulated quadrupole moment Q (Stone, IAEA, INDC(NDS)-0833, 2021). A site's number counts its element's sites in the structure's order.", "The gradients are those of the magnetic state, whose order, uneven filling of the orbitals or slight distortion can give a site a gradient or an asymmetry that the structure's symmetry forbids. Where it makes a site's atoms differ, the largest is given. An NQR line leaves out the hyperfine field of that order, which would split it.", "The remaining notes are on the crystal's structure and ground state.", "In our tests on five chlorides and bromides, the gap in r²SCAN with a U was up to 1.5 eV too narrow. We have tested no fluoride, whose gap may be several eV too narrow.", "r²SCAN+U can choose the wrong magnetic order, or give one to a crystal that really has none.", "A U can give moments to a compound with one d electron that really has none, as it does the metal SrVO₃, and VO₂, whose ions really pair."], "caution": "The crystal's structure or ground state is in some doubt; see the notes after the results.", "structure": {"cell": {"a": 9.182, "b": 5.339, "c": 9.423, "beta": 109.46}, "sites": [["Ti", "4c", 0.1097, 0, 0.8804], ["Ti", "4c", 0.1213, 0.4674, 0.3635], ["O", "2a", 0, 0.924, 0], ["O", "4c", 0.0361, 0.2154, 0.2555], ["F", "2b", 0, 0.4487, 0.5], ["F", "4c", 0.0364, 0.7085, 0.7472], ["F", "4c", 0.2868, 0.7823, 0.998], ["F", "4c", 0.2163, 0.794, 0.4926], ["F", "4c", 0.2519, 1.0655, 0.7492]], "relaxed_in": "r²SCAN+U (U = 1.4 eV on Ti)", "starting_structure": "a guess, made by putting other elements into another crystal's structure, and relaxing or resizing it with learned potentials"}, "values": {"sites": {"Ti1": {"Vzz_1e21_V_per_m2": 6.78, "asymmetry": 0.49, "Vzz_axis": "at 89° to its shortest bond (to O)", "isotope": "49Ti", "quadrupole_coupling_size_MHz": 40.5, "highest_NQR_line_MHz": 8.46}, "Ti2": {"Vzz_1e21_V_per_m2": -4.54, "asymmetry": 0.18, "Vzz_axis": "towards a neighbouring O", "isotope": "49Ti", "quadrupole_coupling_size_MHz": 27.1, "highest_NQR_line_MHz": 5.78}, "O1": {"Vzz_1e21_V_per_m2": -1.24, "asymmetry": 0.43, "isotope": "17O", "quadrupole_coupling_size_MHz": 0.768, "highest_NQR_line_MHz": 0.223}, "O2": {"Vzz_1e21_V_per_m2": 1.27, "asymmetry": 0.1, "isotope": "17O", "quadrupole_coupling_size_MHz": 0.784, "highest_NQR_line_MHz": 0.235}, "F1": {"Vzz_1e21_V_per_m2": 10.2, "asymmetry": 0.03}, "F2": {"Vzz_1e21_V_per_m2": 9.2, "asymmetry": 0.15}, "F3": {"Vzz_1e21_V_per_m2": 8.79, "asymmetry": 0.21}, "F4": {"Vzz_1e21_V_per_m2": 8.33, "asymmetry": 0.14}, "F5": {"Vzz_1e21_V_per_m2": 8.55, "asymmetry": 0.26}}}, "ground_state": {"method": "r²SCAN+U", "program": "dft", "energy_above_hull_meV_per_atom": 16, "magnetic_order": "ferromagnetic", "kind_of_order_is_decided_in_this_method": false}, "notes_on_the_results": {"notes": ["The remaining notes are on the crystal's structure and ground state.", "The crystal's relaxation moved far from the starting structure.", "The magnetic order is undecided, since the lowest states are too close to rank with confidence.", "The gap depends on the order: in r²SCAN+U and on the same k-points, another state, with opposed spins and no net moment, has a gap that is 0.33 eV wider.", "The electrons with a U may settle in several states, and this is the lowest that a search found in this cell."]}, "run_times": {"this_property": ["r²SCAN+U single point with electric field gradients (16 atoms, 192 k-points, spin-polarised): 39 s on 16 vCPUs (AMD EPYC)."]}}